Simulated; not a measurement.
{"formula": "Sr3Fe2TcO9", "space_group": "C2/m", "property": "orbital make-up of the electronic states", "method": {"name": "r²SCAN+U (U = 2.5 eV on Fe), with Löwdin's projections of the states", "program": "our DFT code", "known_error": "In our tests on eleven compounds of Cr to Ni, VASP's U, which acts on other orbitals than our DFT code's, gave the d states 1 to 9 points more of the valence edge, in one made the lowest empty state another band's, and moved the d states' centre up by up to 0.4 eV and the anion's p down by up to 0.6 in the five where those were compared, while another choice of orbitals often changes a share by 10 to 60% of itself."}, "notes": ["Our DFT code projects the states on free atoms' orbitals, made orthogonal by Löwdin's method, and our own script averages over energy, so counts and shares are approximate.", "A shell's centre is the mean energy of the middle 80% of its filled states, over all its element's atoms, and its marks are the means around their 10% and 90% points. Its count includes its share of the bonds, so a formally empty shell has one too.", "What a shell has below the lowest energy that is counted, as in the 2s bands of N, O and F, is left out, so its count can be short.", "Energies are from the Fermi level, and states are counted down to −12 eV. A shell may have gaps between its marks, so its centre is a mean and needn't be a level. Weight in a distant band can pull a mark far out, and the centre too.", "The U lowers the filled states of the shell that it acts on and raises the empty ones, so these figures depend on its size.", "Densities of states are of both spins, and are converged to about 5%, except beside narrow peaks and in dips. Those at the Fermi level are averaged over about 0.1 eV, so beside a steep edge they take in its tail.", "The rest of the states lies in shells that aren't named, such as most elements' outer s, or in no orbital, as between the atoms. Most metals' empty p shells aren't projected on, so their neighbours' counts and shares take in part of that weight.", "The empty d shell of Sr is projected on for the shares, and not for the counts.", "The d shell of Sr is wide enough to take in part of the neighbours' states, so its weight at the Fermi level can be too high.", "The remaining notes are on the crystal's structure and ground state.", "r²SCAN+U can choose the wrong magnetic order, or give one to a crystal that really has none."], "caution": "The crystal's structure or ground state is in some doubt; see the notes after the results.", "structure": {"cell": {"a": 17.513, "b": 7.918, "c": 5.533, "beta": 108.3}, "sites": [["Sr", "4g", 0, 0.2354, 0], ["Sr", "8j", 0.16, 0.2423, 0.6577], ["Fe", "2c", 0, 0, 0.5], ["Fe", "2d", 0, 0.5, 0.5], ["Fe", "4i", 0.1641, 0, 0.1629], ["Tc", "4i", 0.3322, 0, 0.8342], ["O", "4h", 0, 0.2556, 0.5], ["O", "4i", 0.0777, 0, 0.3048], ["O", "4i", 0.0939, 0, 0.8213], ["O", "4i", 0.2431, 0, 0.5339], ["O", "4i", 0.2651, 0, 0.0439], ["O", "4i", 0.4021, 0, 0.6287], ["O", "4i", 0.4245, 0, 0.1296], ["O", "8j", 0.1695, 0.2578, 0.1693]], "relaxed_in": "r²SCAN+U (U = 2.5 eV on Fe)", "starting_structure": "a guess, made by putting other elements into another crystal's structure, and relaxing or resizing it with learned potentials"}, "values": {"filled_shells": {"Fe 3d": {"electrons_per_atom": 5.7, "centre_eV": -6.04, "lower_mark_eV": -7.5, "upper_mark_eV": -2.1}, "Tc 4d": {"electrons_per_atom": 4.4, "centre_eV": -5.66, "lower_mark_eV": -7.3, "upper_mark_eV": -1.2}, "O 2p": {"electrons_per_atom": 5.1, "centre_eV": -3.41, "lower_mark_eV": -6.4, "upper_mark_eV": -1.5}}, "states_at_the_fermi_level_per_eV_per_atom": 0.2, "mean_states_per_eV_per_atom_in_ranges_from_the_fermi_level": {"−1.5 to 0 eV": 0.27, "−0.3 to 0 eV": 0.21, "0 to 0.3 eV": 0.22, "0 to 1.5 eV": 0.22}, "shares_at_the_fermi_level_percent": {"Tc 4d": 49, "O 2p": 41, "Fe 3d": 4, "Sr 4d": 3, "the rest": 3}, "states_at_the_fermi_level_per_eV_per_atom_of_its_element": {"Sr 4d": 0.032, "Fe 3d": 0.068, "Tc 4d": 1.5, "O 2p": 0.14}}, "ground_state": {"method": "r²SCAN+U", "program": "our DFT code", "energy_above_hull_meV_per_atom": 0, "magnetic_order": "ferrimagnetic"}, "notes_on_the_results": {"notes": ["Within 1.5 eV of the Fermi level the density of states, per eV and atom and averaged over about 0.1 eV, is highest (0.66) at −1.40 eV. Within 1.5 eV of the Fermi level it is lowest (0.000) at the upper end of that range.", "The remaining notes are on the crystal's structure and ground state.", "The electrons with a U may settle in several states, and this is the lowest that a search found in this cell.", "The crystal comes out as a metal with its U, which suits insulators: a U favours moments, and an order of charges or orbitals that would open a gap can be missed."]}, "run_times": {"this_property": ["Our DFT code, r²SCAN+U single point with density of states, 2 runs (30 atoms, 175 k-points, 1,053-point k-mesh for the density of states, spin-polarised): 3.9 to 10 min each on 16 vCPUs.", "Of these, the runs added for the analysis of the shells (methods run: r²SCAN+U) used 62 vCPU-minutes.", "Of these, the runs added for the analysis of the Fermi level (methods run: r²SCAN+U) used 2.7 vCPU-hours.", "A calculation may also rest on runs that weren't added for it."]}}